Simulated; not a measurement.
{"formula": "KNpO2(NO3)3", "space_group": "C2/c", "property": "electric field gradients and quadrupole couplings", "method": {"name": "r²SCAN+U (U = 1 eV on Np)", "program": "dft", "known_error": "In our tests on 74 crystals, none a known magnet or with a U, 83 quadrupole couplings lay typically 10% from the measured ones, but small ones can be far off, and in four salts with nearly degenerate d orbitals Fe's Mössbauer splittings were mostly 1.6 to 3 times too large."}, "notes": ["The gradients are for atoms at rest. Vzz is the tensor's principal value of largest size. A coupling is the size of eQVzz/h, for the isotope's tabulated quadrupole moment Q (Stone, IAEA, INDC(NDS)-0833, 2021). A site's number counts its element's sites in the structure's order.", "Spin–orbit coupling is left out, which can move the gradients at and beside Np. In our tests it moved some heavy elements' by next to nothing, and Bi's in Bi₂Se₃ by over half.", "The gradients are those of the magnetic state, whose order, uneven filling of the orbitals or slight distortion can give a site a gradient or an asymmetry that the structure's symmetry forbids. Where it makes a site's atoms differ, the largest is given. An NQR line leaves out the hyperfine field of that order, which would split it.", "The remaining notes are on the crystal's structure and ground state.", "The ground state's moments on neptunium are the spins alone, without the orbital moments that spin–orbit coupling brings. The real moments on neptunium, and their order, may be quite different, or they may vanish.", "With spin–orbit coupling a gap in r²SCAN+U is usually too narrow, so it needn't be nearer the real one than the gap without.", "r²SCAN+U can choose the wrong magnetic order, or give one to a crystal that really has none."], "caution": "Some of these results are doubtful; see the notes after them.", "values": {"sites": {"K": {"Vzz_1e21_V_per_m2": -1.61, "asymmetry": 0.37, "isotope": "39K", "quadrupole_coupling_size_MHz": 2.34, "highest_NQR_line_MHz": 1.2}, "Np": {"Vzz_1e21_V_per_m2": null}, "N1": {"Vzz_1e21_V_per_m2": 0.79, "asymmetry": 0.52, "Vzz_axis": "at 90° to its shortest bond (to O)", "isotope": "14N", "quadrupole_coupling_size_MHz": 0.388, "highest_NQR_line_MHz": 0.341}, "N2": {"Vzz_1e21_V_per_m2": 0.78, "asymmetry": 0.48, "Vzz_axis": "at 88° to its shortest bond (to O)", "isotope": "14N", "quadrupole_coupling_size_MHz": 0.388, "highest_NQR_line_MHz": 0.338}, "O1": {"Vzz_1e21_V_per_m2": -20.4, "asymmetry": 0.89, "isotope": "17O", "quadrupole_coupling_size_MHz": 12.6, "highest_NQR_line_MHz": 3.39}, "O2": {"Vzz_1e21_V_per_m2": 20.8, "asymmetry": 0.44, "isotope": "17O", "quadrupole_coupling_size_MHz": 12.9, "highest_NQR_line_MHz": 3.74}, "O3": {"Vzz_1e21_V_per_m2": 2.01, "asymmetry": 0.03, "isotope": "17O", "quadrupole_coupling_size_MHz": 1.25, "highest_NQR_line_MHz": 0.374}, "O4": {"Vzz_1e21_V_per_m2": 21.0, "asymmetry": 0.44, "isotope": "17O", "quadrupole_coupling_size_MHz": 13.0, "highest_NQR_line_MHz": 3.77}, "O5": {"Vzz_1e21_V_per_m2": 21.1, "asymmetry": 0.46, "isotope": "17O", "quadrupole_coupling_size_MHz": 13.0, "highest_NQR_line_MHz": 3.77}, "O6": {"Vzz_1e21_V_per_m2": -20.3, "asymmetry": 0.89, "isotope": "17O", "quadrupole_coupling_size_MHz": 12.6, "highest_NQR_line_MHz": 3.39}}}, "structure": {"cell": {"a": 13.43, "b": 9.684, "c": 7.818, "beta": 115.92}, "sites": [["K", "4c", 0.25, 0.25, 0], ["Np", "4e", 0, 0.2313, 0.25], ["N", "4e", 0, 0.529, 0.25], ["N", "8f", 0.1649, 0.0784, 0.5703], ["O", "4e", 0, 0.6541, 0.25], ["O", "8f", 0.0686, 0.4587, 0.3895], ["O", "8f", 0.0959, 0.232, 0.1556], ["O", "8f", 0.098, 0.0193, 0.4171], ["O", "8f", 0.1501, 0.2076, 0.5795], ["O", "8f", 0.2374, 0.0157, 0.6985]], "relaxed_in": "r²SCAN+U (U = 1 eV on Np)", "starting_structure": "a calculated one from the Materials Project"}, "ground_state": {"method": "r²SCAN+U", "program": "dft", "energy_above_hull_meV_per_atom": 0, "magnetic_order": "ferromagnetic", "kind_of_order_is_decided_in_this_method": false}, "notes_on_the_results": {"notes": ["In 10²¹ V/m², Vzz comes out as +116 (asymmetry 0.07) at Np. That isn't given as a value, since the f shell may be partly filled, and this calculation can't be relied on for which of its orbitals are filled.", "By Löwdin's projections, N1's p orbital along the axis of Vzz holds 0.98 electrons, and the two across it 1.07 each on average; N2's p orbital along the axis of Vzz holds 0.98 electrons, and the two across it 1.07 each on average. These counts move charge from anions to cations, so they compare only between sites with like neighbours, and to about 0.03 electron. In our tests an imbalance of under 0.2 electron followed the gradient poorly.", "Where the asymmetry is near 1, Vzz's sign and axis say little.", "The remaining notes are on the crystal's structure and ground state.", "The crystal's relaxation began in space group R-3c with 32 atoms in the primitive cell, and didn't keep that symmetry.", "The magnetic order is undecided, since the lowest states are too close to rank with confidence.", "The electrons with a U may settle in several states, and this is the lowest that a search found in this cell. An order of f orbitals can distort a crystal far more here than it really does."]}, "run_times": {"this_property": ["r²SCAN+U single point with electric field gradients (32 atoms, 80 k-points, spin-polarised): 52 s on 16 vCPUs (AMD EPYC).", "r²SCAN+U single point (32 atoms, 80 k-points, spin-polarised): 58 s on 16 vCPUs (AMD EPYC).", "Together these used 29 vCPU-minutes."]}}